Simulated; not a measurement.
{"formula": "SrBPO5", "space_group": "P3_121", "property": "Bader charges", "method": {"name": "r²SCAN, with Bader's analysis of the density", "program": "our DFT code", "known_error": "In our tests on over 100 crystals, our DFT code's and VASP's mean charges of an element differed by 0.01 e in the median, and by about 0.3 e at most, in perchlorates, where our DFT code's match a calculation with all the electrons."}, "notes": ["Sites are numbered by element in the order of the structure's list, and are given only where an element's atoms differ by 0.05 e or more.", "A Bader charge is not an oxidation state: in a salt it's usually smaller, and in an alloy it also counts how the atoms share the space.", "Our own script averages the atoms' charges, and gives any maximum of the density on a bond between two like atoms of a non-metal or metalloid to those atoms.", "The remaining notes are on the crystal's structure and ground state.", "The gap in r²SCAN is typically 20 to 30% too narrow, by our tests."], "structure": {"cell": {"a": 6.864, "c": 6.823}, "sites": [["Sr", "3a", 0.3936, 0, "1/3"], ["B", "3a", 0.9013, 0, "1/3"], ["P", "3b", 0.4048, 0, "5/6"], ["O", "3b", 0.9558, 0, "5/6"], ["O", "6c", 0.1382, 0.5869, 0.3118], ["O", "6c", 0.1499, 0.3373, 0.0387]], "relaxed_in": "r²SCAN", "starting_structure": "a measured one from the Crystallography Open Database"}, "values": {"mean_charges_e": {"Sr": 1.72, "B": 2.45, "P": 3.88, "O": -1.61}, "charges_of_unlike_sites_e": {"O1": -1.65, "O2": -1.58, "O3": -1.62}, "mean_basin_volumes_Å3": {"Sr": 16.5, "B": 1.2, "P": 2.8, "O": 14.5}}, "ground_state": {"method": "r²SCAN", "program": "our DFT code", "energy_above_hull_meV_per_atom": 0, "magnetic_order": "none"}, "run_times": {"this_property": ["Our DFT code, r²SCAN single point with Bader charges (24 atoms, 144 k-points): 33 s on 4 vCPUs (AMD EPYC)."]}}